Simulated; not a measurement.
{"formula": "PtPS4", "space_group": "P-1", "property": "band gap", "method": {"name": "HSE06, without phonons or spin–orbit coupling", "program": "dft", "known_error": "In our tests HSE06 closed several narrow gaps, of up to 0.3 eV, and an optical one of 0.75 eV. A zero can also be false where the real crystal has a lower symmetry."}, "notes": ["The calculation keeps the crystal's symmetry, so it could miss a gap that needs orbitals or charges to order, or atoms to pair."], "caution": "The crystal's structure or ground state is in some doubt; see the notes after the results.", "values": {"band_gap_eV": 0.0, "band_gap_with_spin_orbit_eV": null}, "structure": {"cell": {"a": 5.959, "b": 6.411, "c": 7.67, "alpha": 85.45, "beta": 95.14, "gamma": 82.87}, "sites": [["Pt", "1a", 0, 0, 0], ["Pt", "1h", 0.5, 0.5, 0.5], ["P", "2i", 0.324, 0.787, 0.7727], ["S", "2i", 0.1061, 0.064, 0.7223], ["S", "2i", 0.1904, 0.5434, 0.6551], ["S", "2i", 0.3268, 0.755, 1.0397], ["S", "2i", 0.378, 0.2335, 0.339]], "relaxed_in": "r²SCAN+rVV10", "starting_structure": "a calculated one from the Alexandria database"}, "ground_state": {"method": "r²SCAN+rVV10", "program": "dft", "energy_above_hull_meV_per_atom": 126, "band_gap_eV": 0.0, "band_gap_with_spin_orbit_eV": 0.0, "magnetic_order": "none"}, "notes_on_the_results": {"notes": ["HSE06 with spin–orbit coupling wasn't run, since so plain a metal would have no gap with it either.", "The remaining notes are on the crystal's structure and ground state.", "The crystal's relaxation moved far from the starting structure."]}, "run_times": {"this_property": ["HSE06 single point with band energies (12 atoms, 60 k-points, bands at 11 k-points): 25 s on 32 vCPUs (AMD EPYC).", "HSE06 single point (12 atoms, 60 k-points): 19 s on 32 vCPUs (AMD EPYC).", "Together these used 23 vCPU-minutes."]}}